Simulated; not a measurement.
{"formula": "CoOs(NH3)6(SCN)6", "space_group": "P-1", "property": "Mössbauer parameters", "of": {"nucleus": "189Os"}, "method": {"name": "r²SCAN+rVV10", "program": "dft", "known_error": "These runs use the DFT code's usual PAW data, as the ground state did."}, "notes": ["The parameters are for atoms at rest. Velocities are for the γ ray of 36.2 keV. The coupling is eQVzz, for the ground level's tabulated quadrupole moment Q of +860 mb (Stone, IAEA, INDC(NDS)-0833, 2021).", "The hyperfine field rests on the calculated magnetic order, leaves out its orbital and dipolar parts, which can be as large, and isn't given as a value. It has hardly been tested at this nucleus, and may be several times off.", "The isomer shift is against a source of ¹⁸⁹Ir, from the density at the nucleus by a straight line that is fitted to the measured shifts of 5 sites. So few sites, none of them in an alloy, make the known error itself unsure, and three of them are complex ions, which we calculated in salts of our own choice. We haven't compared this nucleus's calculated couplings with measured ones.", "Spin–orbit coupling is left out, which can move the gradients at and beside Os. In our tests it moved some heavy elements' by next to nothing, and Bi's in Bi₂Se₃ by over half.", "The gradients are those of the magnetic state, whose order, uneven filling of the orbitals or slight distortion can give a site a gradient or an asymmetry that the structure's symmetry forbids.", "The gradient at Os depends on how its open d shell is filled, which spin–orbit coupling, left out here, can change. In our tests on four salts of Fe with nearly degenerate d orbitals, the splittings were mostly 1.6 to 3 times too large.", "The remaining notes are on the crystal's structure and ground state.", "Without a U, the gap in r²SCAN+rVV10 of a compound with moments on an open d shell can be several times too narrow.", "The magnetic orders were compared without spin–orbit coupling, which is strong on Os, and can change which is lowest.", "r²SCAN+rVV10 can choose the wrong magnetic order, or give one to a crystal that really has none."], "values": {"sites": {"Os": {"isomer_shift_mm_per_s": 1.05, "quadrupole_coupling_mm_per_s": -15.03, "Vzz_1e21_V_per_m2": -21.1, "asymmetry": 0.64, "Vzz_axis": "at 47° to its shortest bond (to S)", "contact_hyperfine_field_T": null}}}, "structure": {"cell": {"a": 7.369, "b": 7.691, "c": 9.04, "alpha": 97.58, "beta": 98.11, "gamma": 95.77}, "sites": [["Co", "1a", 0, 0, 0], ["Os", "1h", 0.5, 0.5, 0.5], ["C", "2i", 0.1645, 0.4651, 0.6878], ["C", "2i", 0.2717, 0.8433, 0.4676], ["C", "2i", 0.4729, 0.6596, 0.1695], ["N", "2i", 0.0121, 0.2419, 0.9548], ["N", "2i", 0.1064, 0.9405, 0.8152], ["N", "2i", 0.1353, 0.5433, 0.8], ["N", "2i", 0.1619, 0.8914, 0.3808], ["N", "2i", 0.2513, 0.0455, 0.1122], ["N", "2i", 0.4543, 0.229, 0.8863], ["H", "2i", 0.0276, 0.9757, 0.7237], ["H", "2i", 0.0362, 0.6725, 0.9672], ["H", "2i", 0.0625, 0.7533, 0.1485], ["H", "2i", 0.1224, 0.8098, 0.791], ["H", "2i", 0.1428, 0.2945, 0.9479], ["H", "2i", 0.2338, 0.0111, 0.8242], ["H", "2i", 0.2521, 0.0434, 0.2251], ["H", "2i", 0.3204, 0.1627, 0.0986], ["H", "2i", 0.333, 0.9511, 0.0814], ["S", "2i", 0.209, 0.3565, 0.5291], ["S", "2i", 0.358, 0.504, 0.2419], ["S", "2i", 0.422, 0.7798, 0.5974]], "relaxed_in": "r²SCAN+rVV10", "starting_structure": "a calculated one from the Open Quantum Materials Database"}, "ground_state": {"method": "r²SCAN+rVV10", "program": "dft", "energy_above_hull_meV_per_atom": 147, "magnetic_order": "antiferromagnetic"}, "notes_on_the_results": {"notes": ["At Os the calculation gives a contact hyperfine field of size 19.9 T.", "By Löwdin's projections in the DFT code, Os's d orbitals hold 6.90 electrons, and dxy + dx²−y² − (dxz + dyz)/2 − dz² is −0.45, with z along the axis of Vzz. These counts move charge from anions to cations, so they compare only between sites with like neighbours, and to about 0.03 electron. A positive imbalance makes Vzz more positive, but uneven p orbitals, which aren't counted, often outweigh it.", "The remaining notes are on the crystal's structure and ground state.", "The crystal's relaxation began in space group R-3 with 44 atoms in the primitive cell, and didn't keep that symmetry."]}, "run_times": {"this_property": ["r²SCAN+rVV10 single point with electric field gradients (88 atoms, 64 k-points, spin-polarised): 98 s on 16 vCPUs (Intel Xeon).", "r²SCAN+rVV10 single point (88 atoms, 64 k-points, spin-polarised): 11 min on 16 vCPUs (Intel Xeon).", "Together these used 3.3 vCPU-hours."]}}